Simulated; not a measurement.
{"formula": "Cu2InAlSe4", "space_group": "I-4", "property": "point defect", "of": {"defect": "In on Cu's site", "site": ["Cu", "2c", 0, 0.5, 0.25]}, "method": {"name": "r²SCAN supercell at one k-point, searched from several starting structures in PBEsol, corrected for its size, and set against HSE06's band edges", "program": "VASP 6.6.1, with our DFT code for the band edges and the permittivity, and pydefect 0.10.1 for the correction"}, "notes": ["Only the nearest neighbours are listed, so longer bonds may be left out.", "The remaining notes are on the crystal's structure and ground state.", "r²SCAN puts Cu's and Ag's filled d levels too high, so such a compound's gap is typically 0.6 to 1.1 eV too narrow, and can close."], "caution": "Some of these results are doubtful; see the notes after them.", "structure": {"cell": {"a": 5.697, "c": 11.364}, "sites": [["Cu", "2a", 0, 0, 0], ["Cu", "2c", 0, 0.5, 0.25], ["In", "2b", 0, 0, 0.5], ["Al", "2d", 0, 0.5, 0.75], ["Se", "8g", 0.2337, 0.2368, 0.8681]], "relaxed_in": "r²SCAN", "starting_structure": "a calculated one from the Materials Project"}, "values": {"host_band_gap_eV": 1.47, "stable_charges": null, "transition_levels": [{"charges": "+2/+1", "above_valence_band_eV": null, "below_conduction_band_eV": null}, {"charges": "+1/0", "above_valence_band_eV": null, "below_conduction_band_eV": null}], "formation_energy_with_fermi_level_at_valence_band_top_eV": {"+2": -0.56, "+1": null, "0": 1.86}, "formation_energy_with_fermi_level_in_mid_gap_eV": null, "growth_for_these_energies": {"favours_the_defect": "most", "chemical_potentials_from_elements_at_0_K_eV": {"In": -0.49, "Cu": 0.0}, "in_equilibrium_with": ["solid CuInSe₂ from the Materials Project", "solid InSe from the Materials Project"]}, "opposite_growth": {"chemical_potentials_from_elements_at_0_K_eV": {"In": -1.37, "Cu": -0.04}, "in_equilibrium_with": ["solid CuInSe₂ from the Materials Project", "solid Cu₂InSe₃ from OQMD"], "adds_to_formation_energy_eV": 0.83}, "unpaired_electrons": {"+2": 0, "+1": 1, "0": 0}}, "ground_state": {"method": "r²SCAN", "program": "our DFT code", "energy_above_hull_meV_per_atom": 4, "magnetic_order": "none"}, "notes_on_the_results": {"notes": ["Charges from +2 to 0 were calculated, in a supercell of 48 atoms whose images lie 10.7 Å apart. There, at one mean-value k-point, away from Γ, VASP relaxed 13 defect structures with PBEsol, and then, with r²SCAN, the best at each charge that the defect held. A relaxation stops, often at its first step in the second functional, once it is predicted to gain under 4 meV more in the first or 8 meV in the second, and that gain is counted. One that runs out of steps may have up to 50 meV left. The size correction (after Kumagai and Oba) uses a static permittivity of 10.8 to 11.3 by axis. Of two sites it is on the one that is lowest at a charge of +2, by 0.01 eV in PBEsol. Its other charges were started only there, and on another site its levels may differ.", "Aligned by the mean electrostatic potential, HSE06's valence-band top lies 0.64 eV below r²SCAN's, and its conduction-band bottom 0.13 eV above r²SCAN's, whose gap is 0.70 eV with the supercell's settings. Unless it is said below, a deep level stays put while those edges move, so its depth changes by that edge's shift.", "The charges' crossing (+2/0) lies 1.21 eV above the valence-band top.", "At a charge of +2, it has 4 Se at 2.62 Å, where Cu had 4 Se at 2.43 Å. At a charge of 0, it has 3 Se at 2.73 to 2.90 Å, 1 In at 3.05 Å and 1 Cu at 3.08 Å, where Cu had 4 Se at 2.43 Å (of which 1 Se is now 3.41 Å away), and lies 1.2 Å off the site. At a charge of +1 the defect has the localised electron. 32% of its orbital is on one In, with 45% in all on four Se nearby. The In's 4 bonds to Se, of 2.62 Å, lengthen by 0.15 Å.", "These energies put the crystal 4 meV per atom above its competing phases of other formulas, which is within the functional's error, so it is taken as level with them, which narrows the chemical potentials' range or fixes them.", "The following capture's numbers are only for information, and aren't settled, since the energy of one of its two charges isn't. At a charge of +1 the defect can capture a hole from the valence-band top, which frees 1.03 eV. The atoms then move, by 3.4 amu^½ Å in mass-weighted distance, and give 0.42 eV to phonons, so the emission peaks at 0.61 eV. Of that relaxation, 0.04 eV is the correction for the cell's size, mostly for the ions' polarisation beyond it. The motion and its forces are only those within the cell. By the forces that set off that motion, the phonons' mean energy is 21 meV, and so the Huang–Rhys factor is 20. That makes the band 0.22 eV wide at half its height in the cold, and 0.35 eV at 300 K. The two states' parabolas cross 0.23 eV up, which is the classical barrier to capture without light. Any error in HSE06's gap passes into these energies.", "No run was made at a negative charge, since the search stops where PBEsol shows no level of the defect's own for more electrons, so such a state isn't ruled out.", "At a charge of +1 the electron is loosely trapped. In our tests such ones came out up to 1.1 eV deeper than in HSE06, so that charge's energy and levels aren't settled. That charge may be the lowest in mid-gap, so the energy there isn't settled.", "These numbers aren't settled, and are only for information. The charges that came out stable are +2, +1 and 0. With the Fermi level at the valence-band top, the formation energy came out at 0.47 eV at a charge of +1. A localised carrier's energy is from an orbital of the distorted cell without it, and moves with its band edge from r²SCAN to HSE06. Counted from the valence-band top, the runs put the level (+2/+1) at 1.03 eV and the level (+1/0) at 1.39 eV. In mid-gap the formation energy came out at 0.91 eV.", "With the Fermi level less than 0.28 eV above the valence-band top its energy is below zero, so it would form until it had pushed the Fermi level back."], "on_the_method": {"known_error": "This sort of defect wasn't checked systematically, but donors' levels deeper than 0.1 eV were 0.4 eV from measured ones on average, and anion vacancies' 0.6 eV; formation energies were 0.5 eV off for Schottky and Frenkel pairs, nearly all in halides, and a like calculation of neutral oxygen vacancies was 0.8 eV off."}}, "run_times": {"this_property": ["Our DFT code, r²SCAN single point (8 atoms, 4×4×4 k-mesh): 9 s on 4 vCPUs (Intel Xeon Platinum 8488C).", "Our DFT code, HSE06 single point (8 atoms, 75 k-points): 30 s on 16 vCPUs (Intel Xeon).", "Our DFT code, r²SCAN single point with band energies (8 atoms, 5×5×5 k-mesh, bands at 4 k-points): 11 s on 4 vCPUs (Intel Xeon 6975P-C).", "Our DFT code, r²SCAN DFPT Γ-point phonons, permittivity and Born charges with their ground state (8 atoms, 200 k-points, further k-points of its own for the field's response): 2.2 min on 16 vCPUs (AMD EPYC).", "pydefect, finite-size charge corrections, 15 runs: 1 to 3 s each on 4 vCPUs (AMD EPYC), summing to 29 s.", "Its runs, timed or not, include those on the perfect crystal, and any on an element, but not those behind its hull of competing phases."]}}